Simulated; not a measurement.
{"formula": "SrMo2Si2C", "space_group": "P4/mmm", "property": "Bader charges", "method": {"name": "r²SCAN, with Bader's analysis of the density", "program": "our DFT code", "known_error": "In our tests on over 100 crystals, our DFT code's and VASP's mean charges of an element differed by 0.01 e in the median, and by about 0.3 e at most, in perchlorates, where our DFT code's match a calculation with all the electrons."}, "notes": ["A Bader charge is not an oxidation state: in a salt it's usually smaller, and in an alloy it also counts how the atoms share the space.", "Our own script averages the atoms' charges, and gives any maximum of the density on a bond between two like atoms of a non-metal or metalloid to those atoms.", "Electrons between the atoms, as in an electride, count as an atom's unless the density has a maximum there."], "values": {"mean_charges_e": {"Sr": 1.36, "Mo": 0.66, "Si": -0.62, "C": -1.44}, "mean_basin_volumes_Å3": {"Sr": 16.8, "Mo": 15.5, "Si": 19.9, "C": 11.7}}, "structure": {"cell": {"a": 4.213, "c": 5.594}, "sites": [["Sr", "1a", 0, 0, 0], ["Mo", "2e", 0, 0.5, 0.5], ["Si", "2h", 0.5, 0.5, 0.2258], ["C", "1b", 0, 0, 0.5]], "relaxed_in": "r²SCAN", "starting_structure": "a calculated one from the Alexandria database"}, "ground_state": {"method": "r²SCAN", "program": "our DFT code", "energy_above_hull_meV_per_atom": 71, "magnetic_order": "none"}, "run_times": {"this_property": ["Our DFT code, r²SCAN single point with Bader charges (6 atoms, 864 k-points): 14 s on 4 vCPUs (AMD EPYC)."]}}